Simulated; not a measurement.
{"material": "amorphous SiO₂/largely crystalline HfO₂ with an oxide layer of Eu, at 3.6×10¹⁴ cations/cm²", "family": "thinner and thicker dipole layers between amorphous silica and largely crystalline hafnia", "design": {"dopant": "Eu", "codopant": null, "share": 50, "cations": 4}, "added_cations_1e14_per_cm2": {"Eu": 3.63}, "method": "Learned potentials made this structure. NEP89 quenched the two films, and PET-MAD relaxed them, and then, with every mass set to 25 u, melted the middle of the stack at 5000 K, held it at 3200 K for 4.5 ps, cooled it to 1400 K in 9 ps and then to 100 K, and relaxed it. r²SCAN in VASP at 420 eV (PAW, Γ point, dipole correction) then relaxed it for up to 12 steps, towards 0.12 eV/Å. Atoms tagged 0 stayed where the potentials put them, and those tagged 2 moved as one body. A threshold shift is the vacuum step of a blank, which is the same stack with a layer of HfO₂, less this stack's. The learned potential is poor for open 4f shells, so it melted Y in place of Eu, and only the DFT relaxation tells the two apart. There Eu is trivalent, with its 4f electrons held in the core, so their levels are left out of the gap. Our DFT code has no PAW file of Eu, Gd or Yb with 4f in the core, so VASP calculated these cells. The undoped ones are our DFT code's. The blank's layer has as many cations as this one. What HSE06 adds to the blank is taken from a blank with eight. No cell was tested for whether bonds still join the silica to the hafnia.", "check_against_measurements": "At this dose the method failed its check. With La, Al and Y, mean shifts from the blank were 0.165 V off, where predicting no shift gives 0.166, though the three came out in the measured order. From the stack with no layer, which wasn't the check's zero, they were 0.05 V off. The measured values were interpolated or scaled from other doses, and the other elements and quantities are unchecked at this one. No measured shift was compared for Eu.", "limits": "There is no silicon channel, gate metal or fixed charge, and the layer was put at the interface by hand. The potentials have no explicit long-range electrostatics. PET-MAD's energies favour large dipoles more than r²SCAN's do, so it probably exaggerates differences between layers. The slab's free faces can set its gap. The melt's height is fixed by an assumed volume for each oxide, which the added thickness mostly repeats.", "note": "This is one small glass. Its step scatters from glass to glass by 0.6 to 1.2 V, depending on the layer, so only the mean of many is a prediction. A state's shares are of its weight inside VASP's PAW spheres, and another division would give other shares.", "zero_of_the_shifts": "The blank only adds HfO₂ to HfO₂, which should shift nothing, yet its vacuum step lies 0.21 ± 0.05 V from that of the stack with no layer, for an unknown cause. So the zero of these shifts is unsure by about that much, and those from the blank were mostly more negative than the measured ones.", "threshold_shift_of_all_cells_V": {"mean": -0.26, "standard_error": 0.078, "cells": 127, "mean_from_the_stack_with_no_layer": -0.049}, "r2SCAN": {"vacuum_step_hafnia_less_silica_eV": -0.989, "slab_gap_eV": 4.467, "highest_filled_state_shares": {"O": 0.93, "Si": 0.0, "Hf": 0.07, "Eu": 0.0}, "lowest_empty_state_shares": {"O": 0.12, "Si": 0.0, "Hf": 0.86, "Eu": 0.01}, "threshold_shift_V": -1.381, "largest_force_left_eV_per_angstrom": 0.12, "dopants": {"Eu": {"effective_coordination_number": 5.05, "oxygen_bond_angstrom": 2.298, "share_of_its_oxygens_on_Si": 0.82, "share_of_its_oxygens_on_Hf": 0.41}}, "Si_O_Si_bridges": 41, "oxygens_on_one_Si": 14, "O_O_bonds": 0}, "structure_from_the_learned_potentials": {"cell_angstrom": [10.5, 10.5, 29.0], "elements": "O O Si O Si Si Si O O O O Si O O O O O O O Si O Si O Si O Si Si O O Si O Si O O O O O Si O O Si O Si Si O O Si O O O O Si Si O O O Si O Si O O O O O O O O Si O Si Si O O O O O Hf O O Hf Hf Hf O O Hf O O O O O Hf O O Hf Hf Hf Hf O O O O O Hf O Hf O O O Hf O O O O O O O Hf Hf Hf Hf Hf O Hf Hf O O O O O O Hf O O Hf O O O Hf O O Hf O O O Eu O O O Eu Eu O O Eu O", "tags": "1010111001001001011010101001001001000011101110100000010011100111011000101121211111112112222112121211112112212112222211111121211111112111122111111111111111", "positions_angstrom": [[3.414, 1.65, 10.434], [4.858, 1.587, 7.928], [5.067, 6.972, 9.761], [4.294, 5.002, 7.007], [1.103, 4.215, 11.247], [2.983, 2.755, 11.57], [5.404, 7.559, 11.977], [9.667, 4.363, 6.411], [8.791, 8.791, 8.554], [2.716, 4.306, 11.068], [9.619, 6.216, 8.074], [8.195, 3.984, 7.032], [4.525, 6.386, 11.188], [8.882, 0.385, 5.46], [7.023, 5.058, 6.676], [8.616, 5.369, 10.831], [2.601, 3.229, 6.195], [1.322, 2.715, 12.033], [7.23, 1.058, 12.23], [2.325, 1.642, 6.296], [2.945, 0.796, 19.102], [7.65, 1.052, 6.306], [1.875, 7.64, 12.944], [9.894, 7.629, 8.811], [3.294, 7.566, 15.016], [5.708, 5.776, 7.264], [1.197, 8.036, 6.535], [6.242, 4.287, 13.285], [0.794, 8.129, 8.132], [0.125, 5.529, 6.981], [5.925, 8.175, 10.525], [8.999, 10.402, 8.56], [2.305, 1.253, 7.899], [4.472, 8.569, 12.822], [0.942, 1.291, 5.553], [7.701, 0.554, 7.858], [5.988, 5.991, 8.851], [3.509, 1.893, 8.806], [9.803, 0.672, 12.577], [9.332, 7.498, 12.617], [6.756, 5.684, 13.869], [0.524, 9.231, 5.682], [8.874, 4.364, 15.27], [3.092, 8.44, 13.659], [2.186, 2.063, 14.54], [8.339, 3.732, 8.629], [3.387, 3.16, 14.355], [3.242, 3.494, 8.815], [4.696, 9.592, 7.372], [5.389, 7.23, 6.602], [7.774, 2.646, 6.253], [4.857, 0.524, 6.67], [4.173, 8.086, 7.279], [8.793, 2.762, 11.116], [3.883, 7.493, 8.773], [3.593, 0.827, 5.687], [9.034, 3.976, 10.076], [2.52, 2.163, 17.072], [9.68, 6.406, 11.546], [1.544, 5.079, 7.641], [6.196, 0.616, 5.772], [0.181, 4.03, 9.927], [3.979, 2.634, 12.843], [10.287, 7.332, 10.335], [0.556, 6.672, 5.914], [9.032, 0.364, 10.109], [0.38, 5.363, 12.139], [10.387, 0.167, 6.04], [2.803, 8.039, 6.419], [2.924, 4.26, 7.41], [8.65, 1.158, 11.498], [10.269, 0.291, 7.65], [5.038, 2.65, 20.162], [8.465, 0.831, 20.765], [6.069, 4.412, 21.716], [2.82, 4.627, 14.357], [1.794, 6.158, 22.693], [5.004, 6.151, 20.268], [1.863, 9.448, 17.137], [1.473, 6.194, 18.917], [6.613, 6.212, 17.128], [2.381, 0.446, 15.826], [2.113, 6.438, 17.031], [8.429, 8.007, 20.721], [9.479, 0.909, 22.471], [10.035, 2.562, 17.924], [4.62, 2.759, 15.362], [6.067, 0.911, 21.724], [8.265, 2.659, 22.818], [3.124, 7.91, 22.655], [6.957, 6.164, 21.098], [3.197, 4.038, 18.821], [0.513, 7.94, 19.506], [1.794, 9.655, 22.697], [4.067, 7.896, 20.821], [6.958, 2.66, 21.099], [1.599, 2.54, 18.878], [8.263, 6.154, 22.814], [8.422, 2.867, 14.728], [8.18, 7.879, 16.94], [10.019, 6.134, 18.189], [9.836, 9.691, 18.004], [9.481, 4.41, 22.458], [7.787, 2.664, 19.174], [6.132, 10.021, 17.277], [3.12, 0.907, 22.644], [0.043, 2.651, 21.755], [7.547, 6.247, 19.061], [6.958, 9.661, 21.102], [8.529, 4.504, 20.69], [2.526, 6.092, 20.78], [8.263, 9.655, 22.824], [0.042, 6.157, 21.758], [0.041, 9.655, 21.766], [6.067, 7.911, 21.725], [0.754, 4.404, 23.531], [4.03, 4.395, 20.764], [4.038, 0.901, 20.8], [9.354, 9.41, 16.077], [9.154, 4.28, 18.672], [4.516, 2.966, 17.517], [0.423, 0.893, 19.556], [9.48, 7.91, 22.467], [9.039, 7.776, 18.772], [3.122, 4.411, 22.643], [3.043, 7.943, 18.981], [0.212, 0.413, 15.412], [2.554, 9.591, 20.887], [10.493, 4.328, 15.141], [6.072, 6.13, 15.255], [3.475, 8.076, 16.971], [5.014, 9.644, 20.246], [0.754, 0.91, 23.54], [8.999, 1.014, 18.839], [7.394, 9.901, 18.957], [4.205, 9.985, 16.307], [0.644, 4.322, 19.35], [1.793, 2.656, 22.691], [0.753, 7.904, 23.538], [5.652, 1.372, 17.69], [1.486, 9.702, 19.116], [5.45, 7.93, 17.442], [7.574, 10.402, 15.961], [2.534, 2.656, 20.84], [0.037, 2.19, 14.098], [5.567, 4.608, 17.58], [10.419, 8.155, 15.015], [8.273, 4.71, 16.765], [1.381, 6.156, 14.836], [6.454, 2.306, 13.81], [2.445, 9.9, 14.006], [8.346, 5.496, 14.235], [0.21, 9.061, 13.072], [6.58, 6.934, 12.848]]}, "structure_after_r2SCAN": {"cell_angstrom": [10.5, 10.5, 29.0], "elements": "O O Si O Si Si Si O O O O Si O O O O O O O Si O Si O Si O Si Si O O Si O Si O O O O O Si O O Si O Si Si O O Si O O O O Si Si O O O Si O Si O O O O O O O O Si O Si Si O O O O O Hf O O Hf Hf Hf O O Hf O O O O O Hf O O Hf Hf Hf Hf O O O O O Hf O Hf O O O Hf O O O O O O O Hf Hf Hf Hf Hf O Hf Hf O O O O O O Hf O O Hf O O O Hf O O Hf O O O Eu O O O Eu Eu O O Eu O", "tags": "1010111001001001011010101001001001000011101110100000010011100111011000101121211111112112222112121211112112212112222211111121211111112111122111111111111111", "positions_angstrom": [[3.384, 1.596, 10.419], [4.858, 1.587, 7.928], [5.037, 6.927, 9.781], [4.294, 5.002, 7.007], [1.026, 4.082, 11.311], [2.878, 2.602, 11.612], [5.3, 7.36, 12.053], [9.667, 4.363, 6.411], [8.791, 8.791, 8.554], [2.646, 4.168, 11.153], [9.619, 6.216, 8.074], [8.195, 3.984, 7.032], [4.468, 6.233, 11.151], [8.882, 0.385, 5.46], [7.023, 5.058, 6.676], [8.562, 5.306, 10.811], [2.601, 3.229, 6.195], [1.218, 2.552, 12.051], [7.076, 0.954, 12.077], [2.325, 1.642, 6.296], [2.712, 0.327, 19.205], [7.65, 1.052, 6.306], [1.704, 7.402, 13.019], [9.894, 7.629, 8.811], [3.117, 7.225, 15.115], [5.708, 5.776, 7.264], [1.197, 8.036, 6.535], [6.075, 4.097, 13.273], [0.794, 8.129, 8.132], [0.125, 5.529, 6.981], [5.85, 8.083, 10.659], [8.999, 10.402, 8.56], [2.305, 1.253, 7.899], [4.314, 8.289, 12.934], [0.942, 1.291, 5.553], [7.701, 0.554, 7.858], [5.988, 5.991, 8.851], [3.509, 1.893, 8.806], [9.623, 0.548, 12.598], [9.189, 7.367, 12.626], [6.597, 5.45, 13.95], [0.524, 9.231, 5.682], [8.631, 4.059, 15.393], [2.941, 8.123, 13.771], [2.032, 1.643, 14.641], [8.339, 3.732, 8.629], [3.15, 2.81, 14.44], [3.242, 3.494, 8.815], [4.696, 9.592, 7.372], [5.389, 7.23, 6.602], [7.774, 2.646, 6.253], [4.857, 0.524, 6.67], [4.173, 8.086, 7.279], [8.723, 2.701, 11.138], [3.883, 7.493, 8.773], [3.593, 0.827, 5.687], [8.995, 3.906, 10.095], [2.298, 1.755, 17.189], [9.62, 6.327, 11.536], [1.544, 5.079, 7.641], [6.196, 0.616, 5.772], [0.145, 3.932, 9.955], [3.8, 2.356, 12.926], [10.244, 7.282, 10.345], [0.556, 6.672, 5.914], [9.044, 0.36, 10.092], [0.274, 5.238, 12.173], [10.387, 0.167, 6.04], [2.803, 8.039, 6.419], [2.924, 4.26, 7.41], [8.551, 1.088, 11.472], [10.269, 0.291, 7.65], [4.816, 2.194, 20.278], [8.243, 0.37, 20.866], [5.844, 3.952, 21.803], [2.504, 4.239, 14.368], [1.57, 5.698, 22.78], [4.786, 5.692, 20.378], [1.63, 9.03, 17.249], [1.287, 5.728, 19.011], [6.394, 5.844, 17.246], [2.171, 0.046, 15.977], [1.91, 6.042, 17.131], [8.213, 7.565, 20.809], [9.255, 0.45, 22.557], [9.812, 2.108, 18.034], [4.389, 2.506, 15.461], [5.843, 0.451, 21.81], [8.041, 2.199, 22.904], [2.899, 7.45, 22.741], [6.732, 5.704, 21.184], [2.976, 3.609, 18.935], [0.323, 7.472, 19.606], [1.57, 9.195, 22.783], [3.848, 7.439, 20.923], [6.733, 2.201, 21.185], [1.382, 2.09, 19.006], [8.039, 5.694, 22.9], [8.165, 2.591, 14.803], [8.027, 7.406, 17.06], [9.837, 5.656, 18.309], [9.62, 9.24, 18.149], [9.256, 3.95, 22.544], [7.579, 2.212, 19.291], [5.88, 9.662, 17.409], [2.895, 0.448, 22.73], [-0.182, 2.192, 21.841], [7.342, 5.812, 19.162], [6.733, 9.202, 21.188], [8.305, 4.059, 20.782], [2.312, 5.636, 20.878], [8.038, 9.196, 22.91], [-0.183, 5.697, 21.844], [-0.183, 9.196, 21.853], [5.842, 7.452, 21.811], [0.53, 3.945, 23.617], [3.816, 3.938, 20.877], [3.818, 0.442, 20.899], [9.124, 8.969, 16.23], [8.945, 3.825, 18.778], [4.286, 2.623, 17.584], [0.204, 0.447, 19.668], [9.255, 7.45, 22.553], [8.872, 7.29, 18.888], [2.897, 3.952, 22.729], [2.841, 7.502, 19.081], [-0.017, -0.019, 15.435], [2.341, 9.125, 20.99], [10.25, 4.006, 15.307], [5.899, 5.803, 15.36], [3.256, 7.677, 17.087], [4.791, 9.188, 20.348], [0.529, 0.45, 23.626], [8.783, 0.563, 18.958], [7.136, 9.524, 19.06], [3.965, 9.596, 16.459], [0.426, 3.86, 19.463], [1.568, 2.197, 22.778], [0.528, 7.444, 23.625], [5.402, 1.019, 17.741], [1.269, 9.256, 19.238], [5.24, 7.556, 17.544], [7.375, 9.973, 16.154], [2.319, 2.196, 20.939], [-0.142, 1.919, 14.219], [5.301, 4.277, 17.675], [10.192, 7.781, 15.116], [8.029, 4.331, 16.896], [1.117, 5.863, 14.905], [6.222, 2.063, 13.766], [2.324, 9.582, 14.162], [8.177, 5.235, 14.362], [0.066, 8.938, 13.244], [6.442, 6.733, 12.967]]}, "run_times": ["melt and quench of 2 cells with the learned potential PET-MAD, 64 runs (154 atoms): 1,886 to 5,614 s each on 4 vCPUs (AMD EPYC, Intel Xeon).", "r²SCAN relaxation in VASP, 127 runs (154 atoms): 874 to 3,984 s each on 16 vCPUs (AMD EPYC, Intel Xeon).", "HSE06 single point in VASP, 4 runs (154 atoms): 1,485 to 1,872 s each on 16 vCPUs (AMD EPYC, Intel Xeon)."]}